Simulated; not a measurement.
{"film": "amorphous In–Ga–Zn oxide (In:Ga:Zn = 2:1:3)", "defect": "an oxygen vacancy", "series": "Oxygen vacancies in amorphous In–Ga–Zn oxide (In:Ga:Zn = 2:1:3), from site to site", "method": "Plane-wave PAW DFT in our DFT code, at the one k-point (¼, ¼, ¼) and at the film's own fixed lattice. r²SCAN found the structures, with the middle of a smooth cutoff at 330 eV in the searches and then at 540 eV. HSE06, DD-PBE0 and HISS are single points at those structures, at 510 eV. DD-PBE0 has 1/ε∞ = 0.26 of exact exchange, by the film's calculated ε∞, and HISS is a double range-separated hybrid. An even number of electrons was relaxed without spin, and then tested for a lower magnetic state in r²SCAN, but in the hybrids only at saddles with a narrow gap. \"HSE06, relaxed\" is no single point, but has each structure converged again in HSE06. At each charge DFT relaxed starting structures about the site, and for a full shell that stayed there a learned potential proposed more. The lowest form at the site was taken, which needn't be the lowest in the cell. Where hops were searched, it then settled, step by step, into any lower minimum that it reaches with its electrons kept, either over less than 0.2 eV or, if that minimum is no hop away, by a way no higher than its lowest hop. Values are for the settled form unless they say otherwise. A vacancy lies at that O site of the perfect film which is left over when all O are matched to those by the least movement, so it can move while trapped electrons stay on some of the same metals. An ionised one often settles at another site, and its main level then includes that move. Annealing, which wasn't done, would let an ionised one find lower sites and the glass close up further about it, and so raise its levels. A formation energy has the Fermi level at the conduction edge, counts O from ½O₂ and H from ½H₂ at rest, and has Kumagai and Oba's correction for a charge's images. A level (q/q′) is the Fermi level at which those charges tie. Levels are counted from the same method's conduction edge in the perfect cell, with its atoms at rest, so a negative one is in the gap and a positive one in the band. That edge is at Γ, from a 2×2×2 mesh. Electrons that spread over more than a quarter of the atoms are the band's, and give no value. Atoms' shares and charges, lengths and harmonic wavenumbers are r²SCAN's. A free energy adds the ideal gas and three modes for each atom that comes or goes, and no other change in the film's vibrations or edges. To see whether the glass itself had relaxed, each full shell's form was undone, with any missing O put back in the best of up to 25 holes. A form one hop away wasn't, and may include such a gain. It's the end of one of the lowest few hops, and others may end lower. In, Ga and Zn count as bonded to O within 2.65, 2.35 and 2.5 Å, and to H within 2.45, 2.2 and 2.25. A bond to O is broken or made if it passes that by 0.15 Å on both sides. Coordinates are in Å from the O, the vacant site, the H or the middle of two H.", "film's_making": "The film is modelled by 7 cubic, periodic and stoichiometric cells of 162 atoms, with no surface and no hydrogen of their own. A learned potential cooled each from a melt, at 10 K/ps from 1,900 to 700 K, at no pressure. 3 more of this film's cells were dropped for beginning to crystallise. r²SCAN relaxed the cells to zero pressure, though a cube keeps a shear stress of about 1 GPa, and aged them: it put a vacancy (neutral, and +2) or a proton at each O, or a hydride beside each metal atom, relaxed, undid that and relaxed again, and kept any form that was over 0.04 eV lower with no O–O or metal–metal bond. A wider search can still find lower ones. A sputtered or ALD film isn't made so, and its structure may differ.", "known_errors": "At 34 sites r²SCAN's search was repeated with twice the effort and another seed. Of their 60 forms, 49 kept their energy within 0.05 eV. Seven came out lower, by up to 0.4 eV (about 30% of r²SCAN's gap), and four higher, by up to 0.75. Forms in five compositions were relaxed again in cells eight times as large, in r²SCAN at the lower cutoff and with no new search. Some bare vacancies then gave their electrons to the band, and fell by 0.4 to 1.5 eV (30% of r²SCAN's gap or more), so the small cell can hold forms that a film wouldn't. They were all three neutral ones whose filled level lay within 0.3 eV of the conduction edge, three of 13 from there to 0.7, and seven of nine at +1 within 0.6, but none of 13 deeper forms. With electrons kept at the defect, 39 levels moved by 0.05 eV (root mean square; 4% of that gap), and 81 formation energies by 0.06, but 20 others, in which more than five atoms move over 0.5 Å, by 0.18 (15%). At the same structures, 16 r²SCAN levels differed in VASP by 0.04 eV, and 40 formation energies by 0.07 (root mean squares; 3 and 5% of the gap). From each method's conduction edge, 29 levels lay on average 0.57 eV higher in r²SCAN than in the RPA with G₀W₀'s edge, and 0.40 higher in HSE06 (19 and 14% of G₀W₀'s gap). DD-PBE0's and HISS's differed from the RPA's by 2 and 5% of it (root mean squares), though their gaps are 17% wider. Where the ionised vacancy barely stays at its site, how far it settles depends on the search. ", "lab_check": "We found no measured thermodynamic level or formation energy of this defect in an amorphous film, so those and their trends with composition are unchecked. In crystalline ZnO, each method makes the vacancy deep, with no stable +1 charge, as is observed. Its filled level's depth there was 32% (1.0 eV) less than its absorption peak's energy in HSE06, which misses our bar of 0.8 eV, and 9 to 11% less in DD-PBE0 and HISS. With no bar set, 53 neutral vacancies' filled levels in amorphous InGaZnO₄ were compared with the mean optical depths of states in two sorts of transistor, which were put down to vacancies only by comparison with DFT. On average HSE06's were 17 and 31% too shallow, DD-PBE0's 36 and 13% too deep, and HISS's within 15%. HSE06's gap of amorphous InGaZnO₄ is 21% under measured ones, and DD-PBE0's and HISS's are 8 to 9% over.", "cell": {"atoms": "In24 Ga12 Zn36 O90", "side_Å": 12.56, "film's_density_g/cm³": 6.06}, "site": "cell 6, site 136 (InZn3), an O that was chosen at random, apart from its cell's others", "that_O_in_the_perfect_film": {"its_metals_(and_how_many_O_each_has)": "Zn at 1.98 Å (4 O), Zn at 2.00 Å (5 O), Zn at 2.05 Å (5 O), In at 2.14 Å (6 O)", "Bader_charge_e": -1.28, "electron's_potential_energy_over_the_mean_at_O_eV": 0.01, "atoms_within_3.5_Å_xyz": "O 0.00 0.00 0.00; Zn -1.10 1.64 0.01; Zn -0.82 -1.81 -0.23; Zn 0.49 0.18 -1.99; In 1.52 0.09 1.50; O -0.95 -1.30 -2.34; O 0.29 1.61 2.44; O 2.37 -0.63 -1.75; O 2.10 -1.90 1.25; Zn 2.10 -2.29 -0.64; O 1.41 1.99 -2.06; O -1.64 1.95 -1.94; O -2.79 1.41 0.91; O -0.05 -1.02 3.10; O 0.43 -3.20 -0.94; Zn -3.44 -0.33 0.42; O 3.20 1.18 0.76"}, "cell's_gap_eV": {"r²SCAN": 1.0, "HSE06": 2.11, "DD-PBE0": 2.89, "HISS": 3.0, "HSE06, relaxed": 2.18}, "calculated_static_permittivity_in_the_correction": 14.4, "charges": [{"charge": "+2", "starting_structures": "30, of which 8 went to another place or bonding", "has_settled_at_another_O_site": {"its_metals_(and_how_many_O_each_has)": "Ga at 1.91 Å (4 O), In at 2.16 Å (6 O), In at 2.19 Å (6 O), In at 2.30 Å (6 O)", "Bader_charge_e": -1.31, "electron's_potential_energy_over_the_mean_at_O_eV": 0.13}, "from_the_chosen_site_Å": 5.4, "film's_change": {"furthest_move": "O by 2.78 Å", "move_over_0.5_Å": "3 O and 1 Ga", "bonds_broken": "4 In–O, 2 Ga–O and 2 Zn–O", "bonds_made": "2 In–O, 1 Ga–O and 3 Zn–O"}, "atoms_within_3.5_Å_xyz": "O -0.53 -1.74 -1.25; In -0.44 -0.58 2.09; In -2.15 -0.35 -0.81; O 1.57 0.15 1.71; O 1.29 0.66 -1.95; In 0.91 2.08 0.98; O -0.88 1.43 1.98; Ga 0.97 -1.12 -2.15; O -0.14 2.63 -0.71; O -2.26 -1.27 1.22; O 0.51 -2.43 1.62; O -1.44 0.49 -2.63; Ga -0.18 1.87 -2.43; O -2.89 1.44 0.02; In 2.50 -1.75 1.35; O 2.39 -2.12 -1.39", "formation_energy_eV": {"r²SCAN": 1.64, "HSE06": 1.67, "DD-PBE0": 2.36, "HISS": 2.51, "HSE06, relaxed": 1.72}, "of_which_the_images'_correction_in_r²SCAN_eV": 0.34, "formation_energy_at_the_chosen_site,_before_it_settles_eV": {"r²SCAN": 3.96, "HSE06": 4.15, "DD-PBE0": 4.85, "HISS": 5.19, "HSE06, relaxed": 4.17}}, {"charge": "+1", "starting_structures": "5, of which 5 gave electrons to the conduction band", "no_form": "r²SCAN found none here, and the hybrids weren't tried."}, {"charge": "0", "starting_structures": "39", "trapped_electrons": {"of_the_highest_filled_level": "In with 4 O has 18% (and gains 0.77 e), Zn with 3 O has 10% (and gains 0.24 e), Zn with 4 O has 8% (and gains 0.17 e)", "closest_of_those_metals": "In–Zn at 2.81 Å, against 3.40 in the perfect film"}, "film's_change": {"furthest_move": "In by 0.69 Å", "move_over_0.5_Å": "1 In", "bonds_broken": "1 In–O and 3 Zn–O", "bonds_made": "2 Zn–O"}, "atoms_within_3.5_Å_xyz": "In 1.01 0.08 1.02; Zn -1.10 1.60 -0.06; Zn -0.89 -1.81 -0.25; Zn 0.47 0.22 -2.10; O -0.91 -1.22 -2.24; O 0.29 1.62 2.45; O 2.31 -0.65 -1.78; O 2.01 -1.82 1.26; O 2.86 1.11 0.73; O -2.68 1.37 0.94; Zn 2.08 -2.30 -0.63; O 1.40 1.98 -2.09; O -1.63 1.95 -1.95; O -0.12 -0.98 3.05; O 0.40 -3.19 -0.92", "trapped_electrons'_Kohn–Sham_level_eV": {"r²SCAN": -0.73, "HSE06": -1.4, "DD-PBE0": -2.13, "HISS": -1.98, "HSE06, relaxed": -1.38}, "formation_energy_eV": {"r²SCAN": 4.15, "HSE06": 3.91, "DD-PBE0": 3.95, "HISS": 4.35, "HSE06, relaxed": 3.91}, "a_lower_form_one_hop_away": {"hop": "the vacancy moves", "barrier_in_r²SCAN_eV": 1.07, "formation_energy_eV": {"r²SCAN": 3.48, "HSE06": 3.24, "DD-PBE0": 3.27, "HISS": 3.66, "HSE06, relaxed": 3.24}}}], "level_(+2/0)_from_the_conduction_edge_eV": {"r²SCAN": 1.25, "HSE06": 1.12, "DD-PBE0": 0.79, "HISS": 0.92, "HSE06, relaxed": 1.09}, "that_level_with_the_lower_forms_one_hop_away_eV": {"r²SCAN": 0.92, "HSE06": 0.79, "DD-PBE0": 0.46, "HISS": 0.57, "HSE06, relaxed": 0.76}, "stable_charge_at_the_conduction_edge,_before_any_hop": {"r²SCAN": "+2", "HSE06": "+2", "DD-PBE0": "+2", "HISS": "+2", "HSE06, relaxed": "+2"}, "those_methods_agree_on_it": true, "levels_with_every_charge_at_the_chosen_site_eV": {"(+2/0)": {"r²SCAN": 0.09, "HSE06": -0.12, "DD-PBE0": -0.45, "HISS": -0.42, "HSE06, relaxed": -0.13}}, "note_on_the_runs": "A run of rough relaxations has up to four, with the time of all and the steps of the longest.", "run_times": ["rough r²SCAN relaxations of a search, in our DFT code, 21 runs (161 to 162 atoms): 36 to 380 s each on 8 vCPUs (AMD EPYC).", "relaxations with a learned potential, and not DFT, 2 runs (161 atoms): 7 s each on one shared H100.", "rough r²SCAN relaxations of a search, in our DFT code, 12 runs (161 to 162 atoms): 129 to 1,215 s each on 4 vCPUs (AMD EPYC, Intel Xeon).", "r²SCAN relaxation and single point, in our DFT code, 4 runs (161 to 162 atoms): 134 to 237 s each on 8 vCPUs (AMD EPYC, Intel Xeon).", "single points in HSE06, DD-PBE0, HISS, with the search for lower states, in our DFT code, 3 runs (161 atoms): 39 to 42 s each on one H100.", "HSE06 relaxation and single point, in our DFT code, 2 runs (161 atoms): 22 to 25 s each on one H100.", "HSE06 relaxation and single point, in our DFT code (161 atoms): 750 s on 16 vCPUs (Intel Xeon).", "the molecule O₂ in each method, in our DFT code (2 atoms): 46 s on one H200.", "r²SCAN force constants by finite differences, in our DFT code (162 atoms): 142 s on 8 vCPUs (AMD EPYC).", "single points in HSE06, DD-PBE0, HISS, with the search for lower states, in our DFT code (162 atoms): 43 s on one H200.", "HSE06 relaxation and single point, in our DFT code (162 atoms): 19 s on one H200.", "single points in r²SCAN, HSE06, DD-PBE0, HISS, with the search for lower states, in our DFT code (162 atoms): 98 s on one H200.", "single points in HSE06, with the search for lower states, in our DFT code (162 atoms): 36 s on one H200."]}